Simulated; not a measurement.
{"material": "Ag(111) on Sn-ended Ti₂SnC(0001) (211 MAX structure)", "family": "metal films on conducting carbides and nitrides", "design": {"metal": "Ag(111)", "substrate": "Ti2SnC(0001):Sn"}, "interface": "Ag(111) on Sn-ended Ti₂SnC(0001) (211 MAX structure)", "metal_structure": "fcc", "model": "A clean film on a clean face, at 0 K. It is strained to a common cell with at least six of its atoms to a layer, and never to a smaller one or a multiple of that, even where the two lattices match, so it usually meets the face at many different sites. The work of adhesion is the work to part them, or twice the metal's surface energy if that is less. The contact angle follows from it by the Young–Dupré equation.", "method": "r²SCAN+rVV10 with PAW at 450 eV, in the DFT code. The learned potential PET-MAD searched for the face's reconstruction and the film's placing, and DFT relaxed the lowest that it found, with the ceramic's lower half held and the film's outer layers rigid. There is no dipole correction. Each material's crystal and surface energy, and an insulator's band edges, were calculated once beforehand, and aren't among this design's timed runs.", "check_against_measurements": {"summary": "The work of adhesion was compared with published wetting, mostly read at second hand (Samsonov 1980, Xiao 1996, Nicholas 1998, Frage 2002, and others). Nearly all is of liquid drops, whose works were divided by 0.78, the median ratio of the liquids' measured tensions to the calculated surface energies. Only six pairs on these crystals were scored, too few for a verdict. Changes between Ag, Cu, Co and Ni on TiN were 0.89 J/m² off, against 1.68 for predicting none. The one change of substrate was 2.7 J/m² off, against a single doubtful angle for Co on ZrN, so the least change is supported only for a change of metal. On TiN and TiC, Ag, Cu, Co and Sn came out 0.5 to 1.2 J/m² too high. Pairs that reacted in the laboratory or were disputed were left out, though some are allowed here, such as Co on TiC. The angle was not scored, and the height is unchecked. Those six are all on the rock salt structure. Two that were found later, Cu on Mo₂C and Ag on Ti₂SnC, were missed by 0.1 and 0.2 J/m². The second was calculated to wet fully, so its value is just twice silver's surface energy. The other structures are unchecked, as are films of Sb, Bi and compounds.", "properties": {"work of adhesion": {"bar": "missed, with an error in a change of 1.30 J/m² where at most 0.45 was allowed, on 4 independent changes where 8 were needed", "least_change_taken_as_resolved": "1.5 J/m²"}}}, "known_limit": "The work to part is the strained film's, while the metal's surface energy is the unstrained one. The contact angle, the cap on the work of adhesion and any interface energy therefore mix the two, and may be biased where the strain changes the film's area by over 5%, as it does in this cell. The size of that bias wasn't calculated.", "warnings": ["This face's ending names its highest atoms, or an ionic crystal's highest cation, which needn't make up its whole outer plane."], "work_of_adhesion_J_per_m2": 1.87, "work_to_part_J_per_m2": 1.87, "work_to_part_before_sides_relax_J_per_m2": 1.98, "work_to_part_by_PET_MAD_J_per_m2": 1.33, "given_back_as_sides_relax_J_per_m2": {"film": 0.02, "ceramic": 0.1}, "contact_angle_degrees": 60, "metal_surface_energy_J_per_m2": 1.24, "ceramic_surface_energy_mean_of_both_faces_J_per_m2": 2.21, "first_layer_above_highest_ceramic_atom_angstrom": 2.6, "first_layer_to_nearest_ceramic_atom": {"Ag–Ti": {"least_angstrom": 4.77, "mean_angstrom": 5.09, "film_atoms": 9, "film_atoms_near_the_least": 7, "near_means_within_angstrom": 0.35}, "Ag–C": {"least_angstrom": 5.95, "mean_angstrom": 6.17, "film_atoms": 9, "film_atoms_near_the_least": 8, "near_means_within_angstrom": 0.35}, "Ag–Sn": {"least_angstrom": 2.74, "mean_angstrom": 2.87, "film_atoms": 9, "film_atoms_near_the_least": 9, "near_means_within_angstrom": 0.35}}, "in_the_top_angstrom_of_a_cell_of_the_bare_face": "1 Sn", "area_angstrom2": 60.4, "film_principal_strains": [-0.0341, -0.0341], "angle_as_laid_between_film_shortest_in_plane_bond_and_face_shortest_repeat_degrees": 19.1, "k_mesh": [4, 4, 1], "crystals": ["Ti₂SnC is indexed in P63/mmc, with a = 3.156 Å, c = 13.692 Å, as DFT relaxed it. It started from the Materials Project's entry mp-3871, which PET-MAD relaxed first."], "structure_relaxed_by_PET_MAD": {"cell_angstrom": [[-1.578, 8.2, 0.0], [-6.312, -5.467, 0.0], [0.0, 0.0, 32.308]], "elements": ["Ti", "Ti", "Ti", "Ti", "Ti", "Ti", "Ti", "C", "C", "C", "C", "C", "C", "C", "Ti", "Ti", "Ti", "Ti", "Ti", "Ti", "Ti", "Sn", "Sn", "Sn", "Sn", "Sn", "Sn", "Sn", "Ti", "Ti", "Ti", "Ti", "Ti", "Ti", "Ti", "C", "C", "C", "C", "C", "C", "C", "Ti", "Ti", "Ti", "Ti", "Ti", "Ti", "Ti", "Sn", "Sn", "Sn", "Sn", "Sn", "Sn", "Sn", "Ag", "Ag", "Ag", "Ag", "Ag", "Ag", "Ag", "Ag", "Ag", "Ag", "Ag", "Ag", "Ag", "Ag", "Ag", "Ag", "Ag", "Ag", "Ag", "Ag", "Ag", "Ag", "Ag", "Ag", "Ag", "Ag", "Ag", "Ag", "Ag", "Ag", "Ag", "Ag", "Ag", "Ag", "Ag", "Ag"], "positions_angstrom": [[-4.734, -0.911, 5.5], [-6.312, 1.822, 5.5], [-3.156, 1.822, 5.5], [-4.734, 4.556, 5.5], [-6.312, -3.644, 5.5], [-1.578, 4.556, 5.5], [-1.578, -0.911, 5.5], [-4.734, -2.733, 6.545], [-6.312, 0.0, 6.545], [-3.156, 0.0, 6.545], [-4.734, 2.733, 6.545], [-7.89, 2.733, 6.545], [-1.578, 2.733, 6.545], [-3.156, 5.467, 6.545], [-3.156, -1.822, 7.696], [-4.734, 0.912, 7.696], [-1.578, 0.912, 7.696], [-3.156, 3.645, 7.696], [-6.312, 3.645, 7.696], [-6.312, -1.822, 7.696], [-1.578, 6.378, 7.696], [-4.734, -0.911, 10.012], [-6.312, 1.822, 10.012], [-3.156, 1.822, 10.012], [-4.734, 4.556, 10.012], [-6.312, -3.644, 10.012], [-1.578, 4.556, 10.012], [-1.578, -0.911, 10.012], [-3.157, -1.824, 12.346], [-4.737, 0.91, 12.349], [-1.58, 0.911, 12.349], [-3.156, 3.641, 12.349], [-6.314, 3.64, 12.349], [-6.316, -1.825, 12.349], [-1.579, 6.376, 12.35], [-4.736, -2.739, 13.47], [-6.317, -0.003, 13.473], [-3.16, -0.003, 13.471], [-4.736, 2.728, 13.473], [-0.001, -0.003, 13.473], [-1.58, 2.73, 13.478], [-3.157, 5.464, 13.472], [-4.742, -0.918, 14.582], [-6.315, 1.818, 14.597], [-3.16, 1.818, 14.59], [-4.732, 4.549, 14.584], [-6.312, -3.651, 14.591], [-1.581, 4.554, 14.593], [-1.581, -0.91, 14.585], [-3.167, -1.824, 16.92], [-4.737, 0.879, 16.956], [-1.601, 0.914, 16.964], [-3.142, 3.656, 16.972], [-6.285, 3.649, 16.966], [-6.317, -1.851, 16.966], [-1.608, 6.391, 16.966], [-6.814, 4.428, 19.611], [-2.628, 8.095, 19.555], [-7.88, 9.908, 19.362], [-4.73, 6.266, 19.66], [-3.676, 13.569, 19.566], [-7.367, 7.159, 19.602], [-5.766, 11.732, 19.586], [-3.147, 10.819, 19.403], [-5.27, 8.99, 19.58], [-7.888, 5.643, 21.998], [-3.675, 9.303, 21.975], [-7.354, 2.907, 21.991], [-5.782, 7.477, 22.036], [-3.142, 6.566, 22.027], [-8.403, 8.392, 21.99], [-5.248, 4.735, 22.039], [-4.188, 12.028, 21.98], [-6.312, 10.209, 21.988], [-2.621, 12.327, 24.456], [-4.725, 10.505, 24.456], [-2.095, 9.594, 24.456], [-6.829, 8.683, 24.456], [-4.199, 7.772, 24.456], [-1.569, 6.861, 24.456], [-6.303, 5.95, 24.456], [-3.673, 5.039, 24.456], [-5.777, 3.216, 24.456], [-6.829, 4.431, 26.808], [-2.621, 8.076, 26.808], [-7.881, 9.898, 26.808], [-4.725, 6.253, 26.808], [-3.673, 13.542, 26.808], [-7.355, 7.164, 26.808], [-5.777, 11.72, 26.808], [-3.147, 10.809, 26.808], [-5.251, 8.987, 26.808]]}, "structure_relaxed_by_DFT": {"cell_angstrom": [[-1.578, 8.2, 0.0], [-6.312, -5.467, 0.0], [0.0, 0.0, 32.308]], "elements": ["Ti", "Ti", "Ti", "Ti", "Ti", "Ti", "Ti", "C", "C", "C", "C", "C", "C", "C", "Ti", "Ti", "Ti", "Ti", "Ti", "Ti", "Ti", "Sn", "Sn", "Sn", "Sn", "Sn", "Sn", "Sn", "Ti", "Ti", "Ti", "Ti", "Ti", "Ti", "Ti", "C", "C", "C", "C", "C", "C", "C", "Ti", "Ti", "Ti", "Ti", "Ti", "Ti", "Ti", "Sn", "Sn", "Sn", "Sn", "Sn", "Sn", "Sn", "Ag", "Ag", "Ag", "Ag", "Ag", "Ag", "Ag", "Ag", "Ag", "Ag", "Ag", "Ag", "Ag", "Ag", "Ag", "Ag", "Ag", "Ag", "Ag", "Ag", "Ag", "Ag", "Ag", "Ag", "Ag", "Ag", "Ag", "Ag", "Ag", "Ag", "Ag", "Ag", "Ag", "Ag", "Ag", "Ag"], "positions_angstrom": [[-4.734, -0.911, 5.5], [-6.312, 1.822, 5.5], [-3.156, 1.822, 5.5], [-4.734, 4.556, 5.5], [-6.312, -3.644, 5.5], [-1.578, 4.556, 5.5], [-1.578, -0.911, 5.5], [-4.734, -2.733, 6.545], [-6.312, 0.0, 6.545], [-3.156, 0.0, 6.545], [-4.734, 2.733, 6.545], [-7.89, 2.733, 6.545], [-1.578, 2.733, 6.545], [-3.156, 5.467, 6.545], [-3.156, -1.822, 7.696], [-4.734, 0.912, 7.696], [-1.578, 0.912, 7.696], [-3.156, 3.645, 7.696], [-6.312, 3.645, 7.696], [-6.312, -1.822, 7.696], [-1.578, 6.378, 7.696], [-4.734, -0.911, 10.012], [-6.312, 1.822, 10.012], [-3.156, 1.822, 10.012], [-4.734, 4.556, 10.012], [-6.312, -3.644, 10.012], [-1.578, 4.556, 10.012], [-1.578, -0.911, 10.012], [-3.156, -1.824, 12.329], [-4.735, 0.909, 12.327], [-1.58, 0.911, 12.327], [-3.153, 3.643, 12.327], [-6.311, 3.641, 12.327], [-6.314, -1.827, 12.327], [-1.578, 6.376, 12.327], [-4.734, -2.738, 13.45], [-6.313, -0.003, 13.449], [-3.16, -0.001, 13.451], [-4.734, 2.732, 13.449], [-0.001, -0.002, 13.449], [-1.578, 2.731, 13.455], [-3.154, 5.468, 13.451], [-4.741, -0.918, 14.552], [-6.313, 1.82, 14.556], [-3.16, 1.82, 14.557], [-4.728, 4.553, 14.553], [-6.309, -3.648, 14.556], [-1.58, 4.559, 14.558], [-1.58, -0.904, 14.554], [-3.165, -1.819, 16.902], [-4.75, 0.878, 16.892], [-1.603, 0.925, 16.905], [-3.13, 3.66, 16.91], [-6.271, 3.64, 16.898], [-6.318, -1.862, 16.904], [-1.599, 6.405, 16.896], [-6.819, 4.438, 19.553], [-2.619, 8.084, 19.509], [-7.88, 9.905, 19.328], [-4.727, 6.263, 19.642], [-3.682, 13.555, 19.511], [-7.36, 7.168, 19.548], [-5.778, 11.727, 19.537], [-3.148, 10.816, 19.401], [-5.256, 8.986, 19.527], [-7.891, 5.653, 21.925], [-3.668, 9.301, 21.908], [-7.349, 2.912, 21.922], [-5.781, 7.479, 21.966], [-3.141, 6.566, 21.959], [-8.407, 8.396, 21.919], [-5.254, 4.737, 21.969], [-4.197, 12.027, 21.916], [-6.308, 10.205, 21.919], [-2.621, 12.331, 24.356], [-4.725, 10.509, 24.356], [-2.095, 9.598, 24.356], [-6.829, 8.686, 24.356], [-4.199, 7.775, 24.356], [-1.569, 6.864, 24.356], [-6.303, 5.953, 24.356], [-3.673, 5.042, 24.356], [-5.777, 3.22, 24.356], [-6.829, 4.435, 26.709], [-2.621, 8.079, 26.709], [-7.881, 9.901, 26.709], [-4.725, 6.257, 26.709], [-3.673, 13.546, 26.709], [-7.355, 7.168, 26.709], [-5.777, 11.724, 26.709], [-3.147, 10.812, 26.709], [-5.251, 8.99, 26.709]]}, "run_times": ["search of a film's placings with PET-MAD (92 atoms): 33 s on 16 vCPUs (AMD EPYC).", "r²SCAN+rVV10 relaxation of a slab, 5 runs (36 to 92 atoms): 68 to 270 s each on 16 vCPUs (AMD EPYC, Intel Xeon)."]}